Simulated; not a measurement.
{"kind": "the pinning of a ferroelectric domain wall by a point defect", "material": "AlN", "phase": "wurtzite (P6₃mc), whose non-polar parent has flat hexagonal layers. That phase is assumed, and needn't be the stable one, nor switch in practice", "condition": "on its own relaxed lattice", "wall": "180° wall on (10-10), the zigzag inversion boundary IDB*", "defect": "P in place of N, neutral", "site": "at (0.667, 0.333, 0) of the non-polar parent's cell", "method": "Plane-wave PAW DFT at 0 K, with no applied field and no zero-point energy, in our DFT code, whose builds are named with the runs below. The main method is r²SCAN+rVV10, on whose forces the structures were relaxed. The periodic cell has 432 sites and two walls, and is 24 Å long. Its vectors are held at the clean cell's, midway through a step. The defect repeats every 12.4 Å along the wall, one to 185 Å², and every energy is for that area. One wall was put at 4 places, 2.7 Å apart. At each, the defect began on its own site, wherever the switching had carried that, and its diffusion wasn't searched. Deep in a domain the defect lies 7.2 Å or more from either wall. Each time DFT relaxed it, the learned potential PET-MAD then relaxed 11 shaken copies, and DFT tried the lowest other forms that it found, and those from the wall's other places, if any. A wall's stated distance leaves out any slide or lean of under a fifth of a step. At its lowest place, the host's moves and any empty site count from a clean cell whose wall lies only about there, which can shift them by 0.1 Å or more. A climbing elastic band joins each place to the next. It began on the clean wall's path, and on another too where PET-MAD found a lower one from other orders of the moving rows. The wall was held flat, so that all the rows of atoms in one plane reverse together, and PET-MAD proposed the band's steps. A wall that moves row by row meets lower barriers. The values in r²SCAN, PBEsol, LDA and HSE06 are single points on the main method's structures, stretched to each one's own lattice, which tend to agree better than separate relaxations would. Our DFT code's energies are on a shifted 2×2×1 k-mesh, at a cutoff of 540 eV (510 in HSE06). Its search for lower electronic states was on for each of those points, which were closed shells, without spin.", "numerical_checks": "For 55 cases in AlN, GaN and ZnO, a cell of 1.5 or 2 times the area, with longer columns, changed 54 bindings by 0.012 eV on average (7% of their mean size, and 0.15 eV at most, though some under 0.04 eV rose by half or more), and one by 0.22 eV, or 46% (GaN's N vacancy with a charge of +3, which took another form in the wider cell). But the barrier through the defect, less the clean wall's, fell in 46 of the 47 that have one, on average by about 100% of its mean size, and in nine enough to change its sign. For three defects in PbTiO₃, at 2.25 times the area, those two changes were 27% and 87%. For six at HfO₂'s Pbca wall, at twice the area, they were 7% and 104%, and for a charged vacancy the second changed sign. At another of HfO₂'s (010) walls three bindings fell by 8 to 38%, most for a charged vacancy that had held the wall partway through a step. So barriers, and such bindings, hold only for the cell that is named. Other walls of fluorites, and the niobates, hadn't been compared so. In 16 cases VASP's bindings on the same structures differed by 4% on average. Three times as many shaken copies changed none of 15 defects in AlN, HfO₂ and PbTiO₃ by over 1 meV, but shakes can miss a lower form altogether. Only fluorites can have had such starts, and the method says if they did. ", "series": ["The 180° wall on (10-10), the zigzag inversion boundary IDB*, in AlN, on its own relaxed lattice, with a defect at (0.667, 0.333, 0) of the non-polar parent's cell, in a supercell of 432 sites, changing the defect", "The 180° wall on (10-10), the zigzag inversion boundary IDB*, in AlN, with P in place of N, neutral, at (0.667, 0.333, 0) of the non-polar parent's cell, changing the cell's width"], "lab_check": "No measured barrier or binding energy was found, nor any directly measured wall energy, so those are unchecked. The main method met five of six marks on walls' structure and gap, which were set beforehand. At GaN's (10-10) wall one domain's Ga layers lie 7.5 pm along c from the other's N layers, against a measured 8 ± 1 (7% less), and the wall expands by 4.7 pm, against 0 ± 4, which is the miss (1.7% of the planes' spacing; Labat et al., doi:10.1021/acsnano.5b03857). That plane is lower than (11-20), as is seen. The gap there is unchanged within 0.4%, where luminescence suggests a fall of 0.55% (arXiv:1607.04036). That met its mark only barely, so small changes of a gap shouldn't be trusted. In GaN with 31% Sc, the steps between facing columns are 2% larger for the metals, and 15% smaller for N, than those imaged in a film that its authors modelled at that share (arXiv:2312.08645).", "frame": "The wall lies in the xy plane, with the domain A above it and B below, and a step moves it upwards, so that B grows. From the non-polar parent, A's cations are shifted against its anions towards +x, and B's towards −x, and at a 90° wall both towards +z as well. A row is a line of atoms along x.", "meanings": "The binding energy is how far the lowest of the wall's places lies below the defect deep in the domain that it prefers. It's about zero or negative for a defect that repels the wall. The highest climb is the largest rise from any place to a later one as the wall passes, where steps beyond those calculated are taken to have the clean barrier.", "binding_energy_eV": {"r²SCAN+rVV10": 0.04, "r²SCAN": 0.039, "PBEsol": 0.036, "LDA": 0.036, "HSE06": 0.039}, "energy_deep_in_B_less_that_deep_in_A_eV": {"r²SCAN+rVV10": 0.0, "r²SCAN": 0.0, "PBEsol": 0.0, "LDA": 0.0, "HSE06": 0.0}, "clean_wall's_barrier_eV": {"r²SCAN+rVV10": 6.034, "r²SCAN": 6.017, "PBEsol": 5.594, "LDA": 5.791, "HSE06": 5.947}, "barrier_of_the_step_through_the_defect_upwards_and_downwards_eV": {"r²SCAN+rVV10": [5.928, 6.002], "r²SCAN": [5.939, 5.998], "PBEsol": [5.453, 5.548], "LDA": [5.63, 5.731], "HSE06": [5.874, 5.933]}, "highest_climb_to_pass_the_defect_upwards_and_downwards_eV": {"r²SCAN+rVV10": [6.084, 6.124], "r²SCAN": [6.092, 6.13], "PBEsol": [5.63, 5.648], "LDA": [5.827, 5.841], "HSE06": [6.03, 6.07]}, "agreement": "The methods agree on the sign of the defect's binding energy to the wall, and span 10% of the largest value. The methods agree on the sign of the barrier of the step through the defect, as the mean of its two directions, less the clean wall's, and span 60% of the largest value. The methods agree on the sign of the highest climb to pass the defect, in the harder direction, less the clean wall's barrier, and span 58% of the largest value.", "as_the_wall_passes": {"states": ["defect deep in A", "wall 4.5 Å below the defect", "top of band 1", "wall 1.8 Å below the defect", "top of band 2", "wall 0.9 Å above the defect", "top of band 3", "wall 3.6 Å above the defect", "defect deep in B"], "energies_eV": {"r²SCAN+rVV10": [0.0, 0.007, 5.99, 0.156, 6.084, 0.082, 6.048, -0.04, 0.0], "r²SCAN": [0.0, 0.006, 5.968, 0.153, 6.092, 0.093, 6.027, -0.039, 0.0], "PBEsol": [0.0, 0.006, 5.567, 0.154, 5.607, 0.059, 5.612, -0.036, 0.0], "LDA": [0.0, 0.007, 5.757, 0.157, 5.787, 0.056, 5.805, -0.036, 0.0], "HSE06": [0.0, 0.007, 5.904, 0.156, 6.03, 0.098, 5.956, -0.039, 0.0]}}, "in_r²SCAN+rVV10": {"clean_wall_energy_mJ_per_m2": 257, "single_domain": {"lattice_Å": {"a": 3.104, "c": 4.973}, "change_of_polarisation_as_the_wall_passes_by_Berry_phases_µC_per_cm2": 269.7}, "deep_in_A": {"P in place of N": {"distances_to_the_nearest_counter_ions_Å": [2.18, 2.18, 2.18, 2.22, 3.05], "Bader_charge": -2.37}, "furthest_move_of_a_host_atom": "Al, by 0.35 Å"}, "deep_in_B": {"P in place of N": {"distances_to_the_nearest_counter_ions_Å": [2.18, 2.18, 2.18, 2.22, 3.05], "Bader_charge": -2.37}, "furthest_move_of_a_host_atom": "Al, by 0.35 Å"}, "at_the_lowest_of_the_wall's_places": {"P in place of N": {"distances_to_the_nearest_counter_ions_Å": [2.18, 2.18, 2.19, 2.22, 3.04], "Bader_charge": -2.37}, "furthest_move_of_a_host_atom": "Al, by 0.34 Å"}}, "from_the_last_filled_level_to_the_first_empty_one_on_the_k-mesh_deep_in_A_deep_in_B_and_at_the_lowest_place_eV": {"r²SCAN+rVV10": [4.59, 4.6, 4.58], "HSE06": [5.24, 5.24, 5.22], "with_the_walls_and_no_defect": {"r²SCAN+rVV10": 5.18, "HSE06": 5.93}}, "structure_in_r²SCAN+rVV10": {"about": "The atoms within 3.9 Å of the defect at the lowest of the wall's places, in Å from it.", "atoms": ["P 0.000 0.000 0.000", "Al -0.709 1.772 -1.054", "Al -0.709 -1.773 -1.054", "Al -0.728 0.000 2.070", "Al 2.217 0.000 -0.026", "Al -3.044 0.000 -0.033", "N 2.560 0.000 1.830", "N -0.045 1.590 2.729", "N -0.045 -1.589 2.729", "N 2.557 1.597 -0.950", "N 2.557 -1.597 -0.950", "N -2.582 0.000 1.829", "N -0.023 3.178 -0.034", "N -0.023 -3.179 -0.034", "N -2.580 1.602 -0.957", "N -2.580 -1.603 -0.957", "N -0.023 1.601 -2.786", "N -0.023 -1.601 -2.786", "Al 1.883 -1.543 2.648", "Al 1.883 1.543 2.648", "Al -0.619 3.099 1.773", "Al -0.619 -3.099 1.773", "Al 1.878 3.101 -0.039", "Al 1.878 -3.102 -0.039", "Al 1.882 1.560 -2.714", "Al 1.882 -1.560 -2.714", "Al -0.613 0.000 -3.610"]}, "run_times": ["r²SCAN+rVV10 relaxation of the unit cell in our DFT code, with starts or steps proposed by the learned potential PET-MAD, and its Berry phases (4 atoms): 26 s on 8 vCPUs (AMD EPYC).", "r²SCAN+rVV10 relaxations and elastic bands of a clean wall in our DFT code, with starts or steps proposed by the learned potential PET-MAD (36 atoms): 259 s on 8 vCPUs (AMD EPYC).", "r²SCAN+rVV10 single points in our DFT code, with a search for lower electronic states (36 atoms): 39 s on 8 vCPUs (AMD EPYC).", "r²SCAN+rVV10 relaxations and elastic bands of the clean wall in the defect's cell, in our DFT code, with starts or steps proposed by the learned potential PET-MAD (432 atoms): 4,038 s on 32 vCPUs (AMD EPYC).", "r²SCAN+rVV10 relaxations of the defect with the wall at one place, in our DFT code, with starts or steps proposed by the learned potential PET-MAD, 6 runs (432 atoms): 454 to 1,739 s each on 16 vCPUs (AMD EPYC, Intel Xeon).", "r²SCAN+rVV10 relaxations in our DFT code, where the defect's forms at the wall's places differed, from each other's: 7 s on 16 vCPUs (AMD EPYC).", "r²SCAN+rVV10 elastic bands of one step of the wall, in our DFT code, with starts or steps proposed by the learned potential PET-MAD, 3 runs (432 atoms): 4,586 to 8,341 s each on 16 vCPUs (AMD EPYC, Intel Xeon, Intel Xeon 6975P-C).", "r²SCAN+rVV10 single points in our DFT code, with a search for lower electronic states, 2 runs (432 atoms): 626 to 2,154 s each on 16 vCPUs (AMD EPYC, AMD EPYC 9755).", "r²SCAN relaxation of the unit cell in our DFT code, with starts or steps proposed by the learned potential PET-MAD, and its Berry phases (4 atoms): 22 s on 8 vCPUs (AMD EPYC).", "r²SCAN single points in our DFT code, with a search for lower electronic states, 2 runs (432 atoms): 438 to 1,803 s each on 16 vCPUs (AMD EPYC, Intel Xeon 6975P-C).", "PBEsol relaxation of the unit cell in our DFT code, with starts or steps proposed by the learned potential PET-MAD, and its Berry phases (4 atoms): 20 s on 8 vCPUs (AMD EPYC).", "PBEsol single points in our DFT code, with a search for lower electronic states, 2 runs (432 atoms): 320 to 1,083 s each on 16 vCPUs (AMD EPYC, Intel Xeon 6975P-C).", "LDA relaxation of the unit cell in our DFT code, with starts or steps proposed by the learned potential PET-MAD, and its Berry phases (4 atoms): 17 s on 8 vCPUs (AMD EPYC).", "LDA single points in our DFT code, with a search for lower electronic states, 2 runs (432 atoms): 318 to 1,659 s each on 16 vCPUs (AMD EPYC, AMD EPYC 9755).", "HSE06 relaxation of the unit cell in our DFT code, with starts or steps proposed by the learned potential PET-MAD (4 atoms): 19 s on 8 vCPUs (AMD EPYC).", "HSE06 single points in our DFT code, with a search for lower electronic states (432 atoms): 184 s on one H200.", "HSE06 single points in our DFT code, with a search for lower electronic states (432 atoms): 331 s on one H100."]}